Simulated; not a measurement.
{"formula": "MgCN2", "space_group": "R-3m", "property": "band gap under pressure", "method": {"name": "r²SCAN, from cells of slightly less and more volume with the shape and atoms relaxed, at 0 K", "program": "dft", "known_error": "In our tests of r²SCAN on nine mostly stiff crystals without moments, the gap's dE/d ln V was on average 1.0 eV from the measured one and its dE/dP 7 meV per GPa, though a soft crystal's error per GPa can be many times that."}, "notes": ["The remaining notes are on the crystal's structure and ground state.", "The gap in r²SCAN is typically 20 to 30% too narrow, by our tests."], "caution": "The crystal's structure or ground state is in some doubt; see the notes after the results.", "structure": {"cell": {"a": 3.264, "c": 14.125}, "sites": [["Mg", "3a", 0, 0, 0], ["C", "3b", 0, 0, 0.5], ["N", "6c", 0, 0, 0.4134]], "relaxed_in": "r²SCAN", "starting_structure": "a calculated one from the Materials Project"}, "values": {"gap_slope_with_pressure_meV_per_GPa": -17.5, "gap_slope_with_log_volume_eV": 1.69, "least_direct_gap_slope_with_log_volume_eV": -3.5, "hydrostatic_bulk_modulus_GPa": 96.4}, "ground_state": {"method": "r²SCAN", "program": "dft", "energy_above_hull_meV_per_atom": 0, "band_gap_eV": 4.29, "magnetic_order": "none"}, "notes_on_the_results": {"notes": ["With 2% less and more volume (steps of 0.02 in ln V), and the shape and atoms relaxed, the pressure changes by +2.01 and −1.85 GPa, which is a bulk modulus of 96.4 GPa. Each 1% of volume changes a by 0.45% and c by 0.11%.", "The r²SCAN gap changes by −36 meV when squeezed and by +32 meV when stretched, so dE/d ln V is 1.69 eV and dE/dP is −17.5 meV per GPa.", "The least direct gap changes by +71 meV when squeezed and by −69 meV when stretched, so its dE/d ln V is −3.50 eV and its dE/dP is 36.3 meV per GPa.", "The remaining notes are on the crystal's structure and ground state.", "Learned potentials relaxed some other structures of this formula and put them higher, and DFT didn't calculate them, so one may still be lower."]}, "run_times": {"this_property": ["r²SCAN relaxation in a fixed cell, 5 runs (4 atoms, 864 k-points): from 3 s (1 step) to 6 s (4 steps) on 4 vCPUs (AMD EPYC), summing to 21 s.", "r²SCAN single point with band energies, 3 runs (4 atoms, 196 k-points): from 1 s to 2 s (both of those: bands at 48 k-points) on 4 vCPUs (AMD EPYC), summing to 5 s.", "Together these used 1.7 vCPU-minutes."]}}